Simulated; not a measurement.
{"formula": "Tl4CdU3O12", "space_group": "Im-3m", "property": "band gap", "method": {"name": "HSE06, without phonons or spin–orbit coupling, but for the values that name the coupling", "program": "dft", "known_error": "In our three tests on gaps that end in an empty f level, HSE06 without spin–orbit coupling lay 0 to 1.1 eV above the measured optical gap."}, "notes": ["Whether the gap is direct is left open, since the calculated cell is nearly 4 copies of a smaller one, whose bands it folds together.", "The change that spin–orbit coupling makes to the gap is from HSE06 made self-consistent with it."], "structure": {"cell": {"a": 8.638}, "sites": [["Tl", "8c", 0.25, 0.25, 0.25], ["Cd", "2a", 0, 0, 0], ["U", "6b", 0, 0.5, 0.5], ["O", "12d", 0.25, 0, 0.5], ["O", "12e", 0.2733, 0, 0]], "relaxed_in": "r²SCAN", "starting_structure": "a calculated one from the Alexandria database"}, "values": {"band_gap_eV": 2.99, "gap_type": null, "least_direct_gap_eV": null, "band_gap_with_spin_orbit_eV": 2.61}, "ground_state": {"method": "r²SCAN", "program": "dft", "energy_above_hull_meV_per_atom": 0, "band_gap_eV": 1.77, "band_gap_with_spin_orbit_eV": 1.45, "magnetic_order": "none"}, "run_times": {"this_property": ["HSE06 single point with band energies, 2 runs (20 atoms, 3×3×3 k-mesh): 58 s (bands at 1 k-point) and 86 s (bands at 3 k-points) on 16 vCPUs (Intel Xeon).", "HSE06+SOC single point with band energies (20 atoms, 3×3×3 k-mesh, bands at 1 k-point): 3.3 min on 32 vCPUs (Intel Xeon).", "Together these used 2.4 vCPU-hours."]}}